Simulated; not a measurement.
{"formula": "Ba8AgAu4", "space_group": "C2/m", "property": "Bader charges", "method": {"name": "r²SCAN, with Bader's analysis of the density", "program": "our DFT code", "known_error": "In our tests on over 100 crystals, our DFT code's and VASP's mean charges of an element differed by 0.01 e in the median, and by about 0.3 e at most, in perchlorates, where our DFT code's match a calculation with all the electrons."}, "notes": ["Sites are numbered by element in the order of the structure's list, and are given only where an element's atoms differ by 0.05 e or more.", "A Bader charge is not an oxidation state: in a salt it's usually smaller, and in an alloy it also counts how the atoms share the space.", "Our own script averages the atoms' charges, and gives any maximum of the density on a bond between two like atoms of a non-metal or metalloid to those atoms.", "Electrons between the atoms, as in an electride, count as an atom's unless the density has a maximum there.", "The values leave out spin–orbit coupling."], "structure": {"cell": {"a": 20.667, "b": 4.724, "c": 15.022, "beta": 131.27}, "sites": [["Ba", "4i", 0.0387, 0, 0.6898], ["Ba", "4i", 0.3253, 0, 0.4017], ["Ba", "4i", 0.326, 0, 0.9618], ["Ba", "4i", 0.3997, 0, 0.7579], ["Ag", "2a", 0, 0, 0], ["Au", "4i", 0.1863, 0, 0.4534], ["Au", "4i", 0.3208, 0, 0.1764]], "relaxed_in": "r²SCAN", "starting_structure": "a calculated one from the Alexandria database"}, "values": {"mean_charges_e": {"Ba": 0.93, "Ag": -1.51, "Au": -1.48}, "charges_of_unlike_sites_e": {"Ba1": 0.78, "Ba2": 0.91, "Ba3": 1.1, "Ba4": 0.92, "Au1": -1.33, "Au2": -1.64}, "mean_basin_volumes_Å3": {"Ba": 39.7, "Ag": 58.7, "Au": 43.7}}, "ground_state": {"method": "r²SCAN", "program": "our DFT code", "energy_above_hull_meV_per_atom": 58, "magnetic_order": "none"}, "run_times": {"this_property": ["Our DFT code, r²SCAN single point with Bader charges (13 atoms, 192 k-points): 30 s on 16 vCPUs (AMD EPYC)."]}}